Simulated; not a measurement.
{"formula": "LaFe10Si2", "space_group": "Immm", "property": "orbital make-up of the electronic states", "method": {"name": "r²SCAN, with Löwdin's projections of the states", "program": "our DFT code", "known_error": "In our tests on 61 crystals, our DFT code and VASP agreed within 0.05 eV on a centre and 1 point on a share nine times in ten, but another choice of orbitals often changes a share by 10 to 60% of itself, and typically moves a centre by 0.1 eV, or by 0.3 for an early metal's d and 0.7 for a metal's p."}, "notes": ["Our DFT code projects the states on free atoms' orbitals, made orthogonal by Löwdin's method, and our own script averages over energy, so counts and shares are approximate.", "A shell's centre is the mean energy of the middle 80% of its filled states, over all its element's atoms, and its marks are the means around their 10% and 90% points. Its count includes its share of the bonds, so a formally empty shell has one too.", "Energies are from the Fermi level, and states are counted down to −12 eV, or −17 for La 5d and Si 3p. A shell may have gaps between its marks, so its centre is a mean and needn't be a level. Weight in a distant band can pull a mark far out, and the centre too.", "Densities of states are of both spins, and are converged to about 5%, except beside narrow peaks and in dips. Those at the Fermi level are averaged over about 0.1 eV, so beside a steep edge they take in its tail.", "The rest of the states lies in shells that aren't named, such as most elements' outer s, or in no orbital, as between the atoms. Most metals' empty p shells aren't projected on, so their neighbours' counts and shares take in part of that weight.", "The d shell of La is wide enough to take in part of the neighbours' states, so its weight in the filled states and at the Fermi level can be too high.", "The f shell of La is empty in the free atom, so its count is mixed in from other states, and its weight in the filled states and at the Fermi level depends much on the projection.", "The remaining notes are on the crystal's structure and ground state.", "r²SCAN puts the magnetic metals Cr, Fe and Co too low in energy beside many of their compounds, so one that has been made can seem unstable, most of all where that element is among its competing phases.", "r²SCAN can give a metal moments that are too large, or that the real one lacks, and can choose the wrong order."], "values": {"filled_shells": {"La 5d": {"electrons_per_atom": 2.7, "centre_eV": -2.72, "lower_mark_eV": -6.4, "upper_mark_eV": -0.6}, "La 4f": {"electrons_per_atom": 0.2, "centre_eV": -1.86, "lower_mark_eV": -4.4, "upper_mark_eV": -0.3}, "Fe 3d": {"electrons_per_atom": 6.8, "centre_eV": -2.56, "lower_mark_eV": -4.5, "upper_mark_eV": -0.8}, "Si 3p": {"electrons_per_atom": 3.3, "centre_eV": -4.01, "lower_mark_eV": -6.3, "upper_mark_eV": -1.2}}, "states_at_the_fermi_level_per_eV_per_atom": 0.58, "mean_states_per_eV_per_atom_in_ranges_from_the_fermi_level": {"−1.5 to 0 eV": 1.03, "−0.3 to 0 eV": 0.56, "0 to 0.3 eV": 0.55, "0 to 1.5 eV": 0.69}, "shares_at_the_fermi_level_percent": {"Fe 3d": 74, "Si 3p": 7, "La 5d": 5, "La 4f": 1, "the rest": 13}, "states_at_the_fermi_level_per_eV_per_atom_of_its_element": {"La 5d": 0.38, "La 4f": 0.088, "Fe 3d": 0.56, "Si 3p": 0.25}}, "structure": {"cell": {"a": 4.766, "b": 8.51, "c": 8.6}, "sites": [["La", "2a", 0, 0, 0], ["Fe", "4g", 0, 0.3583, 0], ["Fe", "4h", 0, 0.2746, 0.5], ["Fe", "4i", 0, 0, 0.3615], ["Fe", "8k", 0.25, 0.25, 0.25], ["Si", "4j", 0.5, 0, 0.2428]], "relaxed_in": "r²SCAN", "starting_structure": "a guess, made by putting other elements into another crystal's structure, and relaxing or resizing it with learned potentials"}, "ground_state": {"method": "r²SCAN", "program": "our DFT code", "energy_above_hull_meV_per_atom": 79, "magnetic_order": "ferromagnetic"}, "notes_on_the_results": {"notes": ["Within 1.5 eV of the Fermi level the density of states, per eV and atom and averaged over about 0.1 eV, is highest (1.64) at the lower end of that range. Within 1.5 eV of the Fermi level it is lowest (0.50) at +0.65 eV."]}, "run_times": {"this_property": ["Our DFT code, r²SCAN single point with density of states (13 atoms, 9×9×9 k-mesh, 16×16×16 k-mesh for the density of states, spin-polarised): 2.6 min on 16 vCPUs (AMD EPYC)."]}}